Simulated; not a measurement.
{"formula": "Tl2Sn2S5", "space_group": "C2/c", "property": "Mössbauer parameters", "of": {"nucleus": "119Sn"}, "method": {"name": "r²SCAN+rVV10", "program": "dft", "known_error": "In our tests its isomer shifts missed 27 measured ones by 0.12 mm/s on average, and its splittings were typically a quarter off, and too large for tin(II)."}, "notes": ["The parameters are for atoms at rest. Velocities are for the γ ray of 23.87 keV. The splitting has the sign of eQVzz, for the excited level's tabulated quadrupole moment Q of −132 mb (Stone, IAEA, INDC(NDS)-0833, 2021).", "The isomer shift is against CaSnO₃ or SnO₂, from the density at the nucleus by a straight line that is fitted to the measured shifts of 27 sites. How well it ranks similar crystals hasn't been tested.", "Spin–orbit coupling is left out, which can move the gradients at and beside Tl and Sn. In our tests it moved some heavy elements' by next to nothing, and Bi's in Bi₂Se₃ by over half.", "The remaining notes are on the crystal's structure and ground state.", "The gap in r²SCAN+rVV10 is typically 20 to 30% too narrow, by our tests."], "structure": {"cell": {"a": 11.127, "b": 7.659, "c": 11.554, "beta": 108.38}, "sites": [["Tl", "8f", 0.2205, 0.3263, 0.317], ["Sn", "8f", 0.0934, 0.1577, 0.941], ["S", "4e", 0, 0.674, 0.25], ["S", "8f", 0.0128, 0.1398, 0.1155], ["S", "8f", 0.1962, 0.4515, 0.0396]], "relaxed_in": "r²SCAN+rVV10", "starting_structure": "a measured one from the Crystallography Open Database"}, "values": {"sites": {"Sn": {"isomer_shift_mm_per_s": 1.25, "quadrupole_splitting_mm_per_s": 0.42, "Vzz_1e21_V_per_m2": -4.92, "asymmetry": 0.37, "Vzz_axis": "at 43° to its shortest bond (to S)"}}}, "ground_state": {"method": "r²SCAN+rVV10", "program": "dft", "energy_above_hull_meV_per_atom": 10, "magnetic_order": "none"}, "notes_on_the_results": {"notes": ["By Löwdin's projections, Sn's valence shell holds 1.17 s and 1.97 p electrons, of which the p orbital along the axis of Vzz holds 0.66 electrons, and the two across it 0.66 each on average. These counts move charge from anions to cations, so they compare only between sites with like neighbours, and to about 0.03 electron. In our tests an imbalance of under 0.2 electron followed the gradient poorly. In a few test crystals an s electron was worth about +3.6 mm/s of shift, and a p electron −0.4."]}, "run_times": {"this_property": ["r²SCAN+rVV10 single point with electric field gradients (18 atoms, 96 k-points): 14 s on 16 vCPUs (Intel Xeon).", "r²SCAN+rVV10 single point (18 atoms, 96 k-points): 15 s on 16 vCPUs (AMD EPYC).", "Together these used 7.7 vCPU-minutes."]}}